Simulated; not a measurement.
{"formula": "Pd6SnB2", "space_group": "C2/m", "property": "Bader charges", "method": {"name": "r²SCAN, with Bader's analysis of the density", "program": "our DFT code", "known_error": "In our tests on over 100 crystals, our DFT code's and VASP's mean charges of an element differed by 0.01 e in the median, and by about 0.3 e at most, in perchlorates, where our DFT code's match a calculation with all the electrons."}, "notes": ["Sites are numbered by element in the order of the structure's list, and are given only where an element's atoms differ by 0.05 e or more.", "A Bader charge is not an oxidation state: in a salt it's usually smaller, and in an alloy it also counts how the atoms share the space.", "Our own script averages the atoms' charges, and gives any maximum of the density on a bond between two like atoms of a non-metal or metalloid to those atoms.", "Electrons between the atoms, as in an electride, count as an atom's unless the density has a maximum there.", "The values leave out spin–orbit coupling."], "values": {"mean_charges_e": {"Pd": -0.2, "Sn": 0.67, "B": 0.27}, "charges_of_unlike_sites_e": {"Pd1": -0.19, "Pd2": -0.3, "Pd3": -0.12}, "mean_basin_volumes_Å3": {"Pd": 16.6, "Sn": 17.7, "B": 6.5}}, "structure": {"cell": {"a": 8.734, "b": 3.203, "c": 9.393, "beta": 97.38}, "sites": [["Pd", "4i", 0.0443, 0, 0.2923], ["Pd", "4i", 0.2648, 0, 0.8689], ["Pd", "4i", 0.3458, 0, 0.4291], ["Sn", "2a", 0, 0, 0], ["B", "4i", 0.3006, 0, 0.6518]], "relaxed_in": "r²SCAN", "starting_structure": "a calculated one from the Alexandria database"}, "ground_state": {"method": "r²SCAN", "program": "our DFT code", "energy_above_hull_meV_per_atom": 71, "magnetic_order": "none"}, "run_times": {"this_property": ["Our DFT code, r²SCAN single point with Bader charges (9 atoms, 768 k-points): 14 s on 16 vCPUs (Intel Xeon)."]}}